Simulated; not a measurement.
{"formula": "CrTi2V3(PO4)6", "space_group": "P1", "property": "band gap", "method": {"name": "HSE06, without phonons or spin–orbit coupling", "program": "dft", "known_error": "In our tests on 44 magnetic insulators of 3d metals, HSE06 missed the measured gap, mostly an edge of absorption, by 0.7 eV on average, and was usually too wide."}, "notes": ["The least direct gap is taken within one spin.", "HSE06's band edges were sought on its k-mesh, at points where the ground state's bands lie at or near their edges, and where its own levels pointed to a narrower gap. So a place that symmetry doesn't fix is usually taken from those bands, and is only rough.", "Excitations within a partly filled d shell can absorb light far below this gap.", "Coordinates of k are in the reciprocal axes of the conventional cell.", "The remaining notes are on the crystal's structure and ground state.", "r²SCAN+U can choose the wrong magnetic order, or give one to a crystal that really has none.", "With a U, an order of the d orbitals can distort a crystal far more than it really does."], "caution": "The crystal's structure or ground state is in some doubt; see the notes after the results.", "values": {"band_gap_eV": 2.9, "gap_type": "indirect, but nearly direct", "valence_top_at": "zone-boundary point k = (0, 0.5, 0)", "conduction_bottom_at": "zone-boundary point k = (0.5, 0, 0)", "least_direct_gap_eV": 2.92, "least_direct_gap_at": "near k = (0.33, −0.33, 0)", "sizes_of_the_largest_moments_within_atomic_spheres_μB": {"Cr": 2.4, "V": 1.5, "Ti": 0.72}}, "structure": {"cell": {"a": 8.3, "b": 8.392, "c": 8.404, "alpha": 61.38, "beta": 61.97, "gamma": 61.95}, "sites": [["Cr", "1a", 0, 0, 0], ["Ti", "1a", 0.143, 0.1395, 0.1425], ["Ti", "1a", 0.6412, 0.6404, 0.6409], ["V", "1a", 0.2849, 0.2806, 0.2812], ["V", "1a", 0.4969, 0.5001, 0.5011], ["V", "1a", 0.7845, 0.7803, 0.7816], ["P", "1a", 0.0976, 0.683, 0.3884], ["P", "1a", 0.1831, 0.6021, 0.8927], ["P", "1a", 0.3898, 0.0971, 0.6858], ["P", "1a", 0.6012, 0.8882, 0.1818], ["P", "1a", 0.6855, 0.3887, 0.0993], ["P", "1a", 0.8906, 0.1829, 0.6003], ["O", "1a", 0.0334, 0.6392, 0.8145], ["O", "1a", 0.0459, 0.2, 0.3974], ["O", "1a", 0.0823, 0.8867, 0.2336], ["O", "1a", 0.141, 0.5301, 0.3171], ["O", "1a", 0.1415, 0.7561, 0.9624], ["O", "1a", 0.1962, 0.3991, 0.0487], ["O", "1a", 0.2357, 0.0776, 0.8891], ["O", "1a", 0.249, 0.646, 0.4648], ["O", "1a", 0.3192, 0.1372, 0.5306], ["O", "1a", 0.3888, 0.5841, 0.7411], ["O", "1a", 0.3946, 0.0413, 0.1975], ["O", "1a", 0.4596, 0.252, 0.6492], ["O", "1a", 0.5337, 0.313, 0.1363], ["O", "1a", 0.5448, 0.8946, 0.7029], ["O", "1a", 0.5825, 0.7336, 0.3861], ["O", "1a", 0.6423, 0.8153, 0.0309], ["O", "1a", 0.6454, 0.4563, 0.2538], ["O", "1a", 0.6995, 0.5455, 0.8971], ["O", "1a", 0.7366, 0.3865, 0.5805], ["O", "1a", 0.7531, 0.9618, 0.1461], ["O", "1a", 0.8183, 0.0296, 0.6379], ["O", "1a", 0.8915, 0.2352, 0.0801], ["O", "1a", 0.8926, 0.6984, 0.5416], ["O", "1a", 0.9616, 0.1438, 0.7546]], "relaxed_in": "r²SCAN+U (U = 1 eV on Cr, 1.4 eV on Ti and 1 eV on V)", "starting_structure": "a calculated one from the Materials Project"}, "ground_state": {"method": "r²SCAN+U", "program": "dft", "energy_above_hull_meV_per_atom": 49, "band_gap_eV": 1.46, "magnetic_order": "ferrimagnetic", "kind_of_order_is_decided_in_this_method": false}, "notes_on_the_results": {"notes": ["Both edges belong to the minority spin.", "The remaining notes are on the crystal's structure and ground state.", "The crystal's relaxation began in space group R3 with 36 atoms in the primitive cell, and didn't keep that symmetry.", "The magnetic order is undecided, since the lowest states are too close to rank with confidence."]}, "run_times": {"this_property": ["HSE06 single point with band energies (36 atoms, 3×3×3 k-mesh, bands at 8 k-points, spin-polarised): 3.0 min on 32 vCPUs (AMD EPYC)."]}}